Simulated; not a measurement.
{"formula": "La2Rh4Zn3", "space_group": "Cmce", "property": "plasma frequency and Fermi velocity", "method": {"name": "r²SCAN", "program": "The DFT code and BoltzTraP2 26.3.1", "known_error": "In our tests on 28 metals, its plasma frequencies missed the measured ones by 13% in the median and were mostly too high, most of all in the magnets Fe and FeSn, at 1.7 and 2.6 times the measured."}, "notes": ["BoltzTraP2 interpolated the bands from 5404 irreducible k-points. The sums over the Fermi surface are at 300 K, without spin–orbit coupling. The plasma frequency is Drude's, unscreened. All electrons are taken to have one mean free path λ, which isn't calculated. Correlations that make electrons heavier are left out."], "structure": {"cell": {"a": 5.669, "b": 15.915, "c": 7.144}, "sites": [["La", "8f", 0, 0.1051, 0.4163], ["Rh", "8e", 0.25, 0.4279, 0.25], ["Rh", "8f", 0, 0.1704, 0.0169], ["Zn", "4a", 0, 0, 0], ["Zn", "8e", 0.25, 0.266, 0.25]], "relaxed_in": "r²SCAN", "starting_structure": "a calculated one from the Open Quantum Materials Database"}, "values": {"plasma_frequency_eV": 2.33, "rms_fermi_velocity_1e5_m_per_s": 3.01, "resistivity_times_mean_free_path_1e-16_ohm_m2": 29.6, "lowest_plasma_frequency_eV": 2.11, "highest_plasma_frequency_eV": 2.47, "resistivity_times_mean_free_path_along_best_axis_1e-16_ohm_m2": 27.0, "resistivity_times_mean_free_path_along_worst_axis_1e-16_ohm_m2": 35.4}, "ground_state": {"method": "r²SCAN", "program": "dft", "energy_above_hull_meV_per_atom": 42, "magnetic_order": "none"}, "notes_on_the_results": {"notes": ["The plasma frequency is 2.47 eV along c, 2.41 along a and 2.11 along b, with a root mean square of 2.33. On their own k-mesh, these sums have 0.41 states per eV and atom at the Fermi level.", "The resistivity times λ is 27.0 × 10⁻¹⁶ Ω m² along a, 27.7 along c and 35.4 along b, with a harmonic mean of 29.6."]}, "run_times": {"this_property": ["r²SCAN single point with band energies, 19 runs (18 atoms, 144 k-points): from 17 s (bands at 50 k-points) to 82 s (bands at 285 k-points) on 16 vCPUs, summing to 18 min.", "BoltzTraP2, band interpolation and Boltzmann transport, 5 runs (18 atoms): from 3 s (8 bands, 50 irreducible k-points) to 23 s (9 bands, 1,994 irreducible k-points) on 4 vCPUs (AMD EPYC), summing to 39 s.", "BoltzTraP2, band interpolation and Boltzmann transport (18 atoms, 9 bands, 5,404 irreducible k-points): 93 s on 32 vCPUs (Intel Xeon).", "Together these used 5.8 vCPU-hours."]}}